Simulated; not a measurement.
{"formula": "SrAuAl", "space_group": "P-6m2", "property": "orbital make-up of the electronic states", "method": {"name": "r²SCAN, with Löwdin's projections of the states", "program": "our DFT code", "known_error": "In our tests on 61 crystals, our DFT code and VASP agreed within 0.05 eV on a centre and 1 point on a share nine times in ten, but another choice of orbitals often changes a share by 10 to 60% of itself, and typically moves a centre by 0.1 eV, or by 0.3 for an early metal's d and 0.7 for a metal's p."}, "notes": ["Our DFT code projects the states on free atoms' orbitals, made orthogonal by Löwdin's method, and our own script averages over energy, so counts and shares are approximate.", "A shell's centre is the mean energy of the middle 80% of its filled states, over all its element's atoms, and its marks are the means around their 10% and 90% points. Its count includes its share of the bonds, so a formally empty shell has one too.", "Energies are from the Fermi level, and states are counted down to −12 eV, or −17 for Al 3p. A shell may have gaps between its marks, so its centre is a mean and needn't be a level. Weight in a distant band can pull a mark far out, and the centre too.", "Densities of states are of both spins, and are converged to about 5%, except beside narrow peaks and in dips. Those at the Fermi level are averaged over about 0.1 eV, so beside a steep edge they take in its tail.", "The rest of the states lies in shells that aren't named, such as most elements' outer s, or in no orbital, as between the atoms. Most metals' empty p shells aren't projected on, so their neighbours' counts and shares take in part of that weight.", "The empty d shell of Sr is projected on for the shares, and not for the counts.", "The d shell of Sr is wide enough to take in part of the neighbours' states, so its weight at the Fermi level can be too high.", "These states are calculated without spin–orbit coupling, which would split Au 5d."], "caution": "The crystal's structure or ground state is in some doubt; see the notes after the results.", "structure": {"cell": {"a": 4.504, "c": 4.424}, "sites": [["Sr", "1a", 0, 0, 0], ["Au", "1d", "1/3", "2/3", 0.5], ["Al", "1f", "2/3", "1/3", 0.5]], "relaxed_in": "r²SCAN", "starting_structure": "a calculated one from the Alexandria database"}, "values": {"filled_shells": {"Au 5d": {"electrons_per_atom": 9.7, "centre_eV": -4.99, "lower_mark_eV": -5.7, "upper_mark_eV": -4.3}, "Al 3p": {"electrons_per_atom": 2.7, "centre_eV": -2.03, "lower_mark_eV": -5.4, "upper_mark_eV": -0.2}}, "states_at_the_fermi_level_per_eV_per_atom": 0.58, "mean_states_per_eV_per_atom_in_ranges_from_the_fermi_level": {"−1.5 to 0 eV": 0.48, "−0.3 to 0 eV": 0.62, "0 to 0.3 eV": 0.58, "0 to 1.5 eV": 0.57}, "shares_at_the_fermi_level_percent": {"Al 3p": 57, "Sr 4d": 25, "Au 5d": 5, "the rest": 12}, "states_at_the_fermi_level_per_eV_per_atom_of_its_element": {"Sr 4d": 0.43, "Au 5d": 0.092, "Al 3p": 0.99}}, "ground_state": {"method": "r²SCAN", "program": "our DFT code", "energy_above_hull_meV_per_atom": 48, "magnetic_order": "none"}, "notes_on_the_results": {"notes": ["Within 1.5 eV of the Fermi level the density of states, per eV and atom and averaged over about 0.1 eV, is highest (0.68) at −0.30 eV. Within 1.5 eV of the Fermi level it is lowest (0.24) at the lower end of that range.", "The remaining notes are on the crystal's structure and ground state.", "The crystal lies 48 meV per atom above another structure of this formula, one from Alexandria in space group P2_13."]}, "run_times": {"this_property": ["Our DFT code, r²SCAN single point with density of states, 2 runs (3 atoms, 648 k-points, 4,335-point k-mesh for the density of states): 12 s each on 4 vCPUs (AMD EPYC).", "Of these, the runs added for the analysis of the shells (methods run: r²SCAN) used 48 vCPU-seconds.", "Of these, the runs added for the analysis of the Fermi level (methods run: r²SCAN) used 48 vCPU-seconds.", "A calculation may also rest on runs that weren't added for it."]}}